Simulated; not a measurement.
{"formula": "Ca11(CN2)2N6", "space_group": "P4_2/mnm", "property": "spin–orbit splittings at the band edges", "method": {"name": "r²SCAN with spin–orbit coupling", "program": "dft", "known_error": "In our tests on 11 semiconductors with no atom heavier than tellurium, r²SCAN's split-off energies were typically 5% under the measured ones (in Carrier and Wei, arXiv:cond-mat/0403409), while its gaps are usually too narrow, and its spin splittings have had only one test against measurement (Sakano et al., arXiv:1205.3005)."}, "notes": ["The bands, and so the gap, were made self-consistent with spin–orbit coupling, with no atom moved.", "The crystal has an inversion, which with time reversal keeps every level twofold, so no band's spins are split.", "The remaining notes are on the crystal's structure and ground state.", "The gap in r²SCAN is typically 20 to 30% too narrow, by our tests."], "values": {"r²SCAN_gap_without_the_coupling_eV": 1.14, "r²SCAN_gap_with_the_coupling_eV": 1.14, "valence_top_at": "Γ", "conduction_bottom_at": "Γ", "valence_spin_splitting_meV": 0, "valence_spin_splitting_coefficient_α_eV_Å": 0, "conduction_spin_splitting_meV": 0, "conduction_spin_splitting_coefficient_α_eV_Å": 0}, "structure": {"cell": {"a": 14.449, "c": 3.594}, "sites": [["Ca", "2a", 0, 0, 0], ["Ca", "4f", 0.1671, 0.1671, 0], ["Ca", "8i", 0.1188, 0.6072, 0], ["Ca", "8i", 0.2953, 0.4801, 0], ["C", "4g", 0.1838, 0.8162, 0], ["N", "4g", 0.1234, 0.8766, 0], ["N", "4g", 0.2438, 0.7562, 0], ["N", "4g", 0.4103, 0.5897, 0], ["N", "8i", 0.0283, 0.3109, 0]], "relaxed_in": "r²SCAN", "starting_structure": "a calculated one from the Materials Project"}, "ground_state": {"method": "r²SCAN", "program": "dft", "energy_above_hull_meV_per_atom": 3, "magnetic_order": "none"}, "notes_on_the_results": {"notes": ["Without the coupling, neither edge is a threefold level that lies clear of the other bands, so no split-off energy is given."]}, "run_times": {"this_property": ["r²SCAN+SOC single point with band energies (46 atoms, 16 k-points, with a search for the band edges over many further k-points): 41 s on 16 vCPUs (AMD EPYC)."]}}